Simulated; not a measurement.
{"material": "amorphous Al₄₂Zn₂₈Si₂₄P₆ oxide", "family": "silicate glasses and oxynitrides", "design": {"base": "Al", "second": "P", "second_percent": 6, "third": "Si", "third_percent": 24, "fourth": "Zn", "fourth_percent": 28, "nitrogen": 0}, "nominal_atomic_percent": {"Al": 16.54, "O": 60.63, "P": 2.36, "Si": 9.45, "Zn": 11.02}, "method": "One cell of this glass, which learned potentials quenched from the melt and DFT then relaxed. One cell's values scatter about the glass's. Springs kept the hot anions from pairing. So fast a quench leaves more disorder than a real glass has, and the composition may really crystallise or unmix. VASP then calculated the cells in r²SCAN+rVV10 at one k-point, without spin. A cell counts as relaxed if no force is over 0.15 eV/Å. A learned potential proposes how the ions follow a strain or a field, and directions in which it slides are pinned. That can leave one cell's modulus a fifth too high. The moduli are Voigt's averages, an upper bound. Neighbours are counted within 1.32 times the cation's usual distance to its three nearest anions, and their means are over the cations. The mean bond length averages each kind of bond's median. The formation energy is from the elements' crystals and molecules, whose runs had their own cutoff and k-meshes, with no correction. The electrons' responses are plain r²SCAN's. The spectrum is of independent electrons on a finer mesh, with the empty bands raised by HSE06's shift. Tauc's line is fitted where α is 30,000 to 200,000 per cm, and no gap is given where it ends well below the cells' lowest transitions. The index is at 633 nm, from ε∞ in a finite field, with that spectrum's dispersion.", "check_against_measurements": {"summary": "Against measurements on dense films and bulk glasses of oxides and oxynitrides, this method's mean error, and its root-mean-square error in a change, were: density 1% low and 5% (45 cases); Young's modulus 18% low and 21% (29 cases); index 1% high and 3% (34 cases); dielectric constant κ 3% low and 37% (76 cases); Tauc gap 13% low and 23% (31 cases, and 1 with no value). Over amorphous materials of all sorts, they were 1% high and 2% for 50 bond lengths, and 1% high and 13% for 53 coordination numbers. No formation energy or thermal conductivity was compared.", "properties": {"density": {"bar": "met", "least_change_taken_as_resolved": "12%"}, "Young's modulus": {"bar": "missed, with an error in a change of 21% (23% among films), against a bar of 11% and 64% for predicting no change", "least_change_taken_as_resolved": "26%"}, "refractive index": {"bar": "missed, with an error in a change of 4.1% among films, against a bar of 3.5% and 19% for predicting no change", "least_change_taken_as_resolved": "7%"}, "dielectric constant κ": {"bar": "missed, with an error in a change of 37% (45% among films), against a bar of 15% and 90% for predicting no change", "least_change_taken_as_resolved": "57%"}, "Tauc gap": {"bar": "missed, with an error in a change of 23%, against a bar of 9% and 39% for predicting no change", "least_change_taken_as_resolved": "26%"}, "mean bond length": {"bar": "missed, with an error in a change of 2.7% among films, against a bar of 2% and 22% for predicting no change", "least_change_taken_as_resolved": "4%"}, "mean coordination number": {"bar": "missed, with an error in a change of 13% (15% among films), against a bar of 10% and 69% for predicting no change", "least_change_taken_as_resolved": "17%"}}}, "atoms_in_the_cell": {"Al": 16, "O": 60, "P": 2, "Si": 10, "Zn": 11}, "density_g_per_cm3": 3.356, "youngs_modulus_gpa": 90.133, "mean_coordination": 4.333, "mean_bond_length_angstrom": 1.808, "formation_energy_ev_per_atom": -2.695, "static_dielectric_constant": 7.971, "refractive_index": 1.652, "tauc_gap_ev": 4.818, "bulk_modulus_gpa": 68.662, "shear_modulus_gpa": 35.175, "electronic_dielectric_constant": 2.685, "hse06_gap_between_levels_at_gamma_ev": 4.731, "failures": [], "structure_from_the_learned_potential": {"cubic_cell_side_angstrom": 10.73, "positions_angstrom": {"Al": [[9.603, 9.168, 2.23], [8.591, 7.96, 5.916], [1.252, 2.17, 3.072], [8.45, 1.759, 6.734], [10.571, 5.053, 4.441], [10.008, 1.335, 0.958], [6.54, 5.515, 9.834], [7.99, 5.056, 7.568], [0.305, 10.045, 4.823], [5.981, 4.675, 1.998], [8.871, 3.719, 2.18], [8.564, 6.662, 2.511], [0.995, 7.426, 6.168], [5.082, 6.094, 6.912], [8.063, 0.369, 9.121], [7.088, 8.57, 0.343]], "O": [[10.299, 8.423, 5.721], [4.599, 0.634, 9.397], [2.818, 9.244, 8.498], [9.704, 3.502, 0.619], [7.365, 9.618, 9.651], [5.201, 1.412, 0.958], [1.812, 3.352, 6.858], [6.715, 6.09, 2.767], [8.183, 4.772, 9.403], [3.457, 3.327, 4.942], [1.106, 7.864, 9.991], [7.038, 1.062, 7.743], [9.34, 1.967, 2.691], [7.19, 3.44, 1.948], [2.624, 8.15, 6.064], [7.286, 0.422, 2.635], [8.591, 5.685, 0.995], [10.341, 7.519, 2.576], [6.814, 7.21, 9.978], [5.075, 1.729, 3.841], [10.316, 2.119, 6.617], [5.17, 7.977, 3.796], [0.917, 1.909, 1.321], [9.315, 5.04, 3.283], [5.404, 5.072, 0.378], [2.39, 7.046, 2.31], [7.422, 9.073, 6.606], [9.341, 0.419, 7.887], [10.239, 4.673, 6.108], [8.163, 1.281, 5.092], [0.806, 10.592, 6.438], [7.865, 3.413, 7.008], [0.658, 3.41, 4.349], [0.913, 1.251, 8.863], [4.842, 7.712, 7.588], [8.234, 8.271, 1.625], [7.968, 7.447, 4.281], [10.605, 5.568, 9.859], [8.382, 6.682, 7.137], [6.039, 6.083, 5.46], [5.731, 9.243, 1.206], [1.026, 0.664, 3.839], [9.422, 10.135, 3.791], [2.467, 5.596, 9.5], [3.589, 9.961, 2.81], [0.868, 6.654, 7.668], [4.338, 2.697, 7.336], [1.312, 8.932, 3.807], [4.348, 9.954, 6.313], [3.488, 2.689, 10.354], [3.627, 5.235, 6.713], [10.381, 10.348, 1.283], [0.943, 6.42, 4.536], [2.93, 2.501, 2.729], [8.574, 1.204, 10.595], [4.711, 4.142, 3.015], [2.222, 10.232, 0.181], [3.705, 8.149, 10.67], [5.979, 2.751, 9.781], [6.167, 5.269, 8.091]], "P": [[4.817, 1.881, 10.259], [4.114, 2.864, 3.631]], "Si": [[3.644, 8.76, 7.201], [0.452, 3.364, 6.058], [1.157, 7.438, 3.196], [9.363, 4.894, 10.554], [2.381, 8.847, 10.047], [6.348, 6.948, 4.156], [3.392, 3.669, 6.546], [8.494, 0.792, 3.618], [1.129, 6.394, 9.225], [0.189, 0.779, 7.57]], "Zn": [[5.306, 0.101, 2.604], [4.034, 8.145, 1.95], [7.13, 1.708, 1.073], [7.057, 8.077, 8.232], [3.702, 9.18, 4.548], [1.751, 10.374, 2.167], [6.101, 2.894, 7.796], [4.722, 9.823, 10.455], [1.948, 1.407, 10.402], [3.626, 4.666, 10.484], [6.119, 10.468, 6.678]]}}, "structure_relaxed_by_dft": {"cubic_cell_side_angstrom": 10.667, "positions_angstrom": {"Al": [[9.562, 9.119, 2.235], [8.56, 7.928, 5.833], [1.279, 2.159, 3.165], [8.321, 1.771, 6.678], [10.442, 5.053, 4.425], [9.973, 1.403, 0.952], [6.538, 5.506, 9.773], [7.908, 5.053, 7.461], [0.3, 9.974, 4.853], [5.867, 4.627, 1.965], [8.783, 3.707, 2.146], [8.518, 6.609, 2.447], [1.012, 7.368, 6.102], [5.044, 6.167, 6.814], [7.881, 0.44, 9.073], [7.066, 8.508, 0.339]], "O": [[10.263, 8.369, 5.685], [4.482, 0.558, 9.299], [2.704, 9.233, 8.381], [9.665, 3.398, 0.603], [7.108, 9.644, 9.598], [5.192, 1.156, 0.962], [1.82, 3.376, 6.716], [6.626, 6.084, 2.682], [8.148, 4.708, 9.291], [4.078, 3.036, 5.39], [1.066, 7.767, 9.897], [6.876, 1.083, 7.638], [9.249, 1.965, 2.685], [7.112, 3.417, 1.893], [2.601, 8.146, 5.976], [7.299, 0.288, 2.576], [8.589, 5.586, 0.955], [10.294, 7.45, 2.524], [6.892, 7.18, 9.884], [5.208, 1.551, 3.823], [10.207, 2.137, 6.611], [5.201, 8.054, 3.832], [0.989, 1.899, 1.42], [9.198, 5.017, 3.266], [5.369, 4.976, 0.295], [2.41, 6.98, 2.299], [7.404, 9.061, 6.498], [9.178, 0.465, 7.861], [10.101, 4.663, 6.095], [8.063, 1.252, 5.051], [0.743, 10.528, 6.492], [7.698, 3.412, 6.919], [0.59, 3.422, 4.332], [0.781, 1.344, 8.894], [4.823, 7.787, 7.497], [8.23, 8.214, 1.575], [7.964, 7.398, 4.195], [10.626, 5.394, 9.756], [8.336, 6.68, 7.07], [6.055, 6.072, 5.404], [5.655, 9.031, 1.193], [0.984, 0.672, 3.927], [9.374, 10.044, 3.811], [2.546, 5.598, 9.329], [3.511, 9.891, 2.72], [0.834, 6.569, 7.572], [4.145, 3.353, 7.96], [1.279, 8.883, 3.765], [4.263, 10.02, 6.222], [3.499, 2.547, 10.478], [3.538, 5.412, 6.427], [10.314, 10.34, 1.317], [0.931, 6.37, 4.502], [2.958, 2.523, 3.207], [8.525, 1.176, 10.535], [4.834, 4.032, 3.227], [2.106, 10.126, 0.154], [3.674, 8.083, 10.472], [5.983, 2.545, 9.798], [6.113, 5.345, 8.025]], "P": [[4.783, 1.706, 10.26], [4.302, 2.743, 3.871]], "Si": [[3.591, 8.811, 7.108], [0.401, 3.366, 6.023], [1.161, 7.384, 3.158], [9.343, 4.787, 10.435], [2.322, 8.789, 9.928], [6.327, 6.946, 4.091], [3.376, 3.843, 6.639], [8.45, 0.756, 3.59], [1.156, 6.308, 9.117], [0.105, 0.804, 7.589]], "Zn": [[5.326, 10.574, 2.585], [3.958, 8.086, 1.823], [7.084, 1.657, 1.098], [7.037, 8.059, 8.133], [3.616, 9.152, 4.459], [1.679, 10.338, 2.14], [5.976, 2.873, 7.809], [4.844, 9.599, 10.194], [1.941, 1.354, 10.362], [3.773, 4.377, 9.822], [6.091, 10.409, 6.439]]}}, "run_times": ["melt and quench on the learned potential PET-MAD-S 1.6 (with VASP's single points, to correct its pressure), 6 runs (96 to 102 atoms): 7,246 to 8,107 s each on 4 vCPUs (AMD EPYC).", "r²SCAN+rVV10 relaxation in VASP, 6 runs (96 to 102 atoms): 468 to 2,873 s each on 16 vCPUs (AMD EPYC, Intel Xeon).", "r²SCAN response to a field in VASP, 4 runs (96 to 102 atoms): 1,093 to 1,558 s each on 16 vCPUs (AMD EPYC).", "r²SCAN+rVV10 force constants in VASP, 4 runs (96 to 102 atoms): 1,209 to 1,529 s each on 16 vCPUs (AMD EPYC, Intel Xeon).", "r²SCAN+rVV10 elastic constants in VASP, 5 runs (96 to 102 atoms): 1,695 to 2,352 s each on 16 vCPUs (AMD EPYC).", "HSE06 levels in VASP, 4 runs (96 to 102 atoms): 158 to 219 s each on 16 vCPUs (AMD EPYC).", "r²SCAN optical spectrum in VASP, 4 runs (96 to 102 atoms): 423 to 672 s each on 16 vCPUs (AMD EPYC, Intel Xeon).", "r²SCAN+rVV10 elastic constants in VASP, with no result: 1,699 s on 16 vCPUs (Intel Xeon)."]}